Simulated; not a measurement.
{"material": "amorphous SiO₂/largely crystalline HfO₂ with an oxide layer of 50% Ag and 50% Tl", "family": "dipole layers between amorphous silica and largely crystalline hafnia", "design": {"dopant": "Ag", "codopant": "Tl", "share": 50}, "added_cations_1e14_per_cm2": {"Ag": 3.63, "Tl": 3.63}, "method": "Learned potentials made this structure. NEP89 quenched the two films, and PET-MAD relaxed them, and then, with every mass set to 25 u, melted the middle of the stack at 5000 K, held it at 3200 K for 4.5 ps, cooled it to 1400 K in 9 ps and then to 100 K, and relaxed it. r²SCAN at 500 eV (PAW, Γ point, dipole correction) then relaxed it for up to 12 steps, towards 0.12 eV/Å. Atoms tagged 0 stayed where the potentials put them, and those tagged 2 moved as one body. The undoped stacks' and crystalline oxides' values were calculated beforehand in the DFT code, with the same PAW files. A threshold shift is the vacuum step of a blank, which is the same stack with a layer of HfO₂, less this stack's.", "check_against_measurements": "This method missed its check: for six elements, differences between mean shifts were 0.32 V off, where 0.25 was allowed and predicting no change gives 0.44. That supports a large change's direction, and not its size. The other quantities are unchecked. No measured shift was compared for Ag. No measured shift was compared for Tl.", "limits": "There is no silicon channel, gate metal or fixed charge, and the layer was put at the interface by hand. The potentials have no explicit long-range electrostatics. PET-MAD's energies favour large dipoles more than r²SCAN's do, so it probably exaggerates differences between layers. The slab's free faces can set its gap. The melt's height is fixed by an assumed volume for each oxide, which the added thickness mostly repeats.", "note": "This is one small glass. Its step scatters from glass to glass by 0.6 to 1.2 V, depending on the layer, so only the mean of many is a prediction. A state's shares are as the DFT code divides it among the atoms, and another division would give other shares.", "zero_of_the_shifts": "The blank only adds HfO₂ to HfO₂, which should shift nothing, yet its vacuum step lies 0.26 ± 0.05 V from that of the stack with no layer, for an unknown cause. So the zero of these shifts is unsure by about that much, and those from the blank were mostly more negative than the measured ones.", "threshold_shift_of_all_cells_V": {"mean": -0.949, "standard_error": 0.081, "cells": 123, "mean_from_the_stack_with_no_layer": -0.672}, "r2SCAN": {"vacuum_step_hafnia_less_silica_eV": -1.517, "slab_gap_eV": 2.559, "highest_filled_state_shares": {"O": 0.48, "Si": 0.03, "Hf": 0.0, "Ag": 0.44, "Tl": 0.05}, "lowest_empty_state_shares": {"O": 0.29, "Si": 0.01, "Hf": 0.05, "Ag": 0.4, "Tl": 0.25}, "threshold_shift_V": -0.158, "largest_force_left_eV_per_angstrom": 0.121, "dopants": {"Ag": {"effective_coordination_number": 2.4, "oxygen_bond_angstrom": 2.283, "share_of_its_oxygens_on_Si": 0.78, "share_of_its_oxygens_on_Hf": 0.44}, "Tl": {"effective_coordination_number": 3.85, "oxygen_bond_angstrom": 2.583, "share_of_its_oxygens_on_Si": 0.35, "share_of_its_oxygens_on_Hf": 0.65}}, "Si_O_Si_bridges": 43, "oxygens_on_one_Si": 10, "O_O_bonds": 0}, "structure_from_the_learned_potentials": {"cell_angstrom": [10.5, 10.5, 29.0], "elements": "O O O Si O O O Si Si Si O O O O Si O O O O O O O O O O Si Si O O O Si Si O Si O O Si O O O Si Si Si O Si O O Si O O O O O O O O Si O Si O O Si Si O Si O Si Si O Si O O O Hf O O Hf O O Hf O O O Hf O O Hf Hf Hf O O Hf Hf O O O Hf Hf O O O O O O O Hf O Hf Hf Hf O O O O O O O Hf O O Hf O O Hf O Hf O O O Hf Hf O Hf O O O O O O O O Hf Hf O O Ag Tl Ag Tl O Tl O Ag Tl O Ag", "tags": "100111011010110110000010100110101110001000001010011100100010110000110111221221111112122221112211212222122111121212221111221121111111212112222121111111111111", "positions_angstrom": [[7.545, 3.1, 12.486], [8.244, 7.063, 5.271], [1.873, 1.411, 7.09], [3.36, 4.127, 12.126], [3.126, 5.697, 12.558], [2.242, 6.4, 10.328], [1.326, 9.439, 7.359], [7.02, 6.606, 10.792], [9.782, 2.541, 9.74], [7.905, 9.722, 8.567], [8.326, 7.283, 11.442], [9.821, 8.393, 6.549], [6.591, 9.496, 12.49], [2.201, 3.141, 12.714], [4.308, 3.884, 6.48], [10.216, 2.207, 13.037], [5.828, 3.243, 10.272], [9.495, 9.501, 8.896], [7.973, 9.884, 5.356], [5.726, 4.216, 5.756], [7.394, 2.097, 5.624], [3.8, 10.243, 7.585], [5.115, 1.787, 17.416], [7.485, 3.846, 7.673], [7.375, 5.957, 9.346], [7.238, 3.66, 6.06], [0.405, 1.994, 6.84], [0.665, 2.59, 10.636], [6.536, 5.373, 11.738], [1.698, 5.361, 7.826], [5.89, 9.264, 11.039], [2.68, 9.256, 8.207], [3.37, 3.966, 10.514], [2.818, 9.872, 11.259], [8.685, 1.607, 10.3], [7.784, 0.582, 7.686], [1.443, 4.853, 6.296], [3.001, 4.612, 5.785], [4.849, 3.7, 12.654], [8.394, 4.509, 5.281], [8.338, 4.94, 8.531], [3.43, 1.327, 7.48], [1.965, 6.646, 8.766], [0.536, 7.417, 8.822], [6.6, 9.295, 18.181], [4.382, 4.26, 8.084], [9.302, 4.17, 9.62], [0.031, 8.687, 7.952], [7.431, 8.528, 7.528], [8.921, 4.223, 14.46], [2.293, 9.693, 9.736], [4.446, 10.05, 11.116], [0.649, 3.451, 6.203], [0.347, 5.81, 5.492], [6.862, 9.777, 9.812], [4.195, 2.248, 6.392], [9.213, 5.822, 5.808], [9.158, 5.789, 7.434], [6.238, 3.78, 11.779], [9.852, 1.128, 5.96], [1.914, 0.595, 11.972], [1.109, 2.078, 12.105], [8.248, 0.815, 6.132], [3.086, 7.684, 8.147], [8.273, 8.459, 6.113], [10.147, 2.132, 8.235], [2.144, 6.872, 11.891], [4.397, 3.334, 9.439], [3.798, 1.894, 8.952], [8.758, 2.844, 13.644], [2.66, 8.434, 12.051], [5.752, 7.649, 10.752], [9.28, 0.902, 21.453], [5.357, 9.739, 22.154], [7.998, 2.252, 18.98], [4.083, 2.596, 23.351], [5.556, 6.059, 21.841], [5.384, 9.785, 19.14], [9.525, 7.864, 20.962], [3.05, 4.532, 19.502], [0.058, 2.217, 19.565], [4.742, 6.081, 19.553], [2.526, 0.826, 17.442], [2.976, 7.622, 23.098], [2.815, 9.611, 19.467], [1.188, 4.272, 21.658], [5.45, 2.526, 21.811], [7.91, 0.859, 22.989], [0.519, 6.268, 21.641], [9.177, 6.562, 17.253], [0.113, 9.869, 19.485], [4.065, 3.287, 16.057], [2.736, 4.275, 22.961], [3.537, 9.577, 23.546], [9.089, 3.68, 21.199], [6.542, 7.664, 18.054], [0.118, 2.47, 21.918], [3.853, 0.835, 19.017], [6.155, 8.008, 22.643], [7.005, 5.847, 23.338], [3.942, 4.179, 21.315], [6.47, 4.245, 21.434], [6.691, 6.008, 15.982], [8.87, 9.38, 22.951], [1.282, 8.217, 22.188], [9.53, 3.998, 19.153], [2.123, 3.2, 16.106], [6.486, 1.419, 15.805], [5.193, 6.153, 17.345], [8.131, 7.481, 22.513], [6.912, 3.276, 16.503], [9.279, 2.529, 23.471], [8.088, 9.377, 18.923], [1.605, 2.605, 23.523], [1.706, 6.03, 23.402], [1.26, 0.613, 21.983], [10.176, 0.885, 17.161], [8.452, 7.07, 19.101], [8.129, 1.616, 14.545], [7.245, 6.823, 20.766], [10.367, 9.709, 21.39], [4.01, 7.649, 21.44], [2.685, 2.513, 19.29], [9.245, 0.665, 18.876], [6.294, 10.416, 23.729], [6.348, 3.207, 18.518], [5.212, 2.306, 19.822], [3.662, 7.4, 17.489], [6.762, 10.148, 16.791], [3.408, 7.75, 19.459], [8.329, 4.938, 16.326], [0.726, 6.795, 12.625], [8.042, 4.173, 22.836], [9.893, 5.805, 19.858], [6.573, 0.798, 21.424], [2.088, 6.376, 20.085], [7.602, 4.932, 18.541], [6.804, 2.612, 23.319], [9.435, 5.905, 22.849], [3.96, 0.8, 21.475], [4.161, 5.887, 23.36], [1.213, 2.377, 17.714], [2.835, 0.995, 23.122], [1.279, 4.382, 18.49], [4.95, 1.984, 14.812], [9.556, 10.358, 15.206], [1.388, 9.332, 17.176], [7.922, 0.618, 11.928], [5.284, 6.778, 13.975], [4.474, 4.248, 17.952], [8.642, 8.645, 13.109], [9.763, 3.647, 17.178], [0.324, 7.813, 14.651], [1.279, 5.593, 16.297], [4.225, 5.203, 15.657], [9.944, 5.476, 11.401]]}, "structure_after_r2SCAN": {"cell_angstrom": [10.5, 10.5, 29.0], "elements": "O O O Si O O O Si Si Si O O O O Si O O O O O O O O O O Si Si O O O Si Si O Si O O Si O O O Si Si Si O Si O O Si O O O O O O O O Si O Si O O Si Si O Si O Si Si O Si O O O Hf O O Hf O O Hf O O O Hf O O Hf Hf Hf O O Hf Hf O O O Hf Hf O O O O O O O Hf O Hf Hf Hf O O O O O O O Hf O O Hf O O Hf O Hf O O O Hf Hf O Hf O O O O O O O O Hf Hf O O Ag Tl Ag Tl O Tl O Ag Tl O Ag", "tags": "100111011010110110000010100110101110001000001010011100100010110000110111221221111112122221112211212222122111121212221111221121111111212112222121111111111111", "positions_angstrom": [[7.505, 2.834, 12.438], [8.244, 7.063, 5.271], [1.873, 1.411, 7.09], [3.418, 4.12, 12.1], [3.156, 5.672, 12.548], [2.23, 6.373, 10.323], [1.326, 9.439, 7.359], [7.071, 6.464, 10.804], [9.875, 2.601, 9.728], [7.905, 9.722, 8.567], [8.458, 7.032, 11.365], [9.821, 8.393, 6.549], [6.84, 9.378, 12.488], [2.25, 3.131, 12.655], [4.308, 3.884, 6.48], [10.377, 1.949, 12.822], [5.845, 3.154, 10.238], [9.495, 9.501, 8.896], [7.973, 9.884, 5.356], [5.726, 4.216, 5.756], [7.394, 2.097, 5.624], [3.8, 10.243, 7.585], [5.524, 1.228, 16.966], [7.485, 3.846, 7.673], [7.306, 5.893, 9.313], [7.238, 3.66, 6.06], [0.405, 1.994, 6.84], [0.83, 2.597, 10.513], [6.606, 5.214, 11.744], [1.698, 5.361, 7.826], [6.018, 9.173, 11.112], [2.68, 9.256, 8.207], [3.439, 4.004, 10.495], [2.932, 9.789, 11.254], [8.813, 1.707, 10.416], [7.784, 0.582, 7.686], [1.443, 4.853, 6.296], [3.001, 4.612, 5.785], [4.871, 3.581, 12.648], [8.394, 4.509, 5.281], [8.338, 4.94, 8.531], [3.43, 1.327, 7.48], [1.965, 6.646, 8.766], [0.536, 7.417, 8.822], [6.994, 8.718, 17.773], [4.382, 4.26, 8.084], [9.341, 4.196, 9.607], [0.031, 8.687, 7.952], [7.431, 8.528, 7.528], [9.194, 3.987, 13.992], [2.365, 9.669, 9.745], [4.557, 9.914, 11.185], [0.649, 3.451, 6.203], [0.347, 5.81, 5.492], [6.888, 9.731, 9.822], [4.195, 2.248, 6.392], [9.213, 5.822, 5.808], [9.158, 5.789, 7.434], [6.268, 3.624, 11.758], [9.852, 1.128, 5.96], [2.098, 0.571, 11.904], [1.272, 2.008, 11.957], [8.248, 0.815, 6.132], [3.086, 7.684, 8.147], [8.273, 8.459, 6.113], [10.147, 2.132, 8.235], [2.124, 6.822, 11.888], [4.425, 3.32, 9.419], [3.798, 1.894, 8.952], [8.895, 2.539, 13.344], [2.65, 8.379, 12.045], [5.855, 7.557, 10.832], [9.726, 0.322, 20.952], [5.802, 9.158, 21.653], [8.424, 1.724, 18.364], [4.528, 2.016, 22.851], [6.001, 5.479, 21.341], [5.814, 9.185, 18.798], [9.958, 7.286, 20.468], [3.443, 3.938, 19.026], [0.487, 1.64, 19.083], [5.131, 5.506, 19.057], [3.014, 0.174, 17.026], [3.421, 7.041, 22.597], [3.222, 9.041, 19.064], [1.634, 3.692, 21.158], [5.895, 1.946, 21.31], [8.355, 0.279, 22.489], [0.964, 5.688, 21.14], [9.509, 6.183, 16.706], [0.519, 9.292, 18.983], [4.578, 2.823, 15.515], [3.181, 3.694, 22.46], [3.982, 8.996, 23.046], [9.537, 3.112, 20.69], [6.944, 7.096, 17.677], [0.563, 1.89, 21.418], [4.32, 0.248, 18.594], [6.601, 7.427, 22.142], [7.45, 5.266, 22.838], [4.388, 3.599, 20.815], [6.916, 3.664, 20.934], [6.98, 5.624, 15.485], [9.315, 8.8, 22.451], [1.727, 7.636, 21.688], [10.018, 3.438, 18.6], [2.648, 2.56, 15.675], [6.791, 0.811, 15.379], [5.555, 5.635, 16.903], [8.576, 6.9, 22.012], [7.056, 2.863, 15.974], [9.724, 1.949, 22.97], [8.493, 8.843, 18.472], [2.05, 2.025, 23.023], [2.152, 5.45, 22.902], [1.705, 0.033, 21.482], [10.659, 0.413, 16.738], [8.862, 6.544, 18.652], [8.462, 1.3, 14.314], [7.682, 6.23, 20.284], [10.813, 9.129, 20.889], [4.455, 7.069, 20.939], [3.129, 1.894, 18.884], [9.668, 0.134, 18.414], [6.739, 9.836, 23.228], [6.757, 2.71, 18.024], [5.684, 1.737, 19.33], [4.133, 6.987, 17.027], [7.055, 9.53, 16.364], [3.811, 7.194, 19.006], [8.603, 4.541, 15.879], [0.718, 6.71, 12.635], [8.488, 3.592, 22.336], [10.32, 5.252, 19.308], [7.018, 0.217, 20.924], [2.501, 5.789, 19.598], [7.976, 4.456, 18.024], [7.249, 2.031, 22.819], [9.88, 5.325, 22.348], [4.405, 0.219, 20.975], [4.606, 5.307, 22.86], [1.751, 1.726, 17.273], [3.281, 0.415, 22.621], [1.678, 3.73, 18.03], [5.312, 1.356, 14.331], [10.018, 10.072, 14.788], [1.845, 8.741, 16.803], [8.345, 0.243, 11.763], [5.341, 6.864, 13.881], [4.84, 3.688, 17.474], [9.1, 8.294, 12.968], [10.058, 3.268, 16.625], [0.141, 7.301, 15.122], [1.749, 4.86, 15.486], [4.492, 4.779, 15.245], [9.878, 5.09, 11.799]]}, "run_times": ["melt and quench of 2 cells with the learned potential PET-MAD, 64 runs (156 atoms): 1,989 to 6,281 s each on 4 vCPUs (AMD EPYC, Intel Xeon).", "r²SCAN relaxation, 124 runs (156 atoms): 122 to 889 s each on 16 vCPUs (AMD EPYC, Intel Xeon).", "HSE06 single point, 4 runs (156 atoms): 450 to 810 s each on 16 vCPUs (AMD EPYC, Intel Xeon)."]}